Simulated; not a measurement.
{"formula": "TiFe6Ga", "space_group": "P4/mmm", "property": "magnetocrystalline anisotropy and orbital moments", "method": {"name": "r²SCAN with spin–orbit coupling, in the projected form, by second variation, summed by tetrahedra, without the spins' canting", "program": "dft", "known_error": "On 20 ferromagnetic metals in our tests, given their measured structures and orders, it had the measured easy direction for 16 and the anisotropy constant within a factor of two for 10, but another order can reverse its sign. r²SCAN has no unique form for spins that can tilt. On 60 random magnets with small cells, in the DFT code but with smearing, older PAW data and coarser k-meshes, the spin–orbit part in its multicollinear form, which we trust less, differed from the projected form's by a median of 21%, and had the other sign for 6."}, "notes": ["These values belong to the calculated collinear order, which may well not be the real one, and another order would have others.", "The anisotropy is for 0 K, and includes the dipolar energy. We haven't tested the orbital moments against measurements.", "An element's sites are numbered as they come in the structure.", "The remaining notes are on the crystal's structure and ground state.", "r²SCAN puts the magnetic metals Cr, Fe and Co too low in energy beside many of their compounds, so one that has been made can seem unstable, most of all where that element is among its competing phases.", "r²SCAN can give a metal moments that are too large, or that the real one lacks, and can choose the wrong order."], "values": {"anisotropy_constant_MJ_per_m3": -0.96, "anisotropy_energy_meV_per_magnetic_atom": -0.099, "easy_plane_at_right_angles_to": "c", "direction_is_clear_of_the_k_point_error": true, "field_that_turns_it_out_of_the_plane_T": 1.6, "spin_magnetisation_T": 1.55, "orbital_moments_μB": {"spins along c": {"Ti": -0.016, "Fe1": 0.049, "Fe2": 0.042, "Fe3": 0.051, "Ga": -0.002}, "spins along a": {"Ti": -0.023, "Fe1": 0.05, "Fe2": 0.06, "Fe3": 0.058, "Ga": -0.001}}}, "structure": {"cell": {"a": 3.546, "c": 7.868}, "sites": [["Ti", "1a", 0, 0, 0], ["Fe", "1c", 0.5, 0.5, 0], ["Fe", "1d", 0.5, 0.5, 0.5], ["Fe", "4i", 0, 0.5, 0.2586], ["Ga", "1b", 0, 0, 0.5]], "relaxed_in": "r²SCAN", "starting_structure": "a guess, made by putting other elements into another crystal's structure, and relaxing or resizing it with learned potentials"}, "ground_state": {"method": "r²SCAN", "program": "dft", "energy_above_hull_meV_per_atom": 67, "magnetic_order": "ferrimagnetic"}, "notes_on_the_results": {"notes": ["Spin–orbit coupling is added to the collinear state by second variation. In r²SCAN the spin moments within atomic spheres are Ti −0.95, Fe1 2.37, Fe2 2.48, Fe3 2.62, Ga −0.14 μB. The magnetic atoms are taken to be those of Fe1, Fe2 and Fe3.", "The spins lie in the plane at right angles to c. Along c they cost 0.099 meV per magnetic atom more, so K = −0.96 MJ/m³, to within about 0.02 from the k-points and how they are summed.", "In meV per magnetic atom, the energy along a less that along c is made of −0.086 from spin–orbit coupling in second variation with smearing, −0.001 from removing the smearing and −0.011 from the dipolar fields between the atoms (without a sample's shape). Half the change in each element's spin–orbit energy is Ti +0.000, Fe −0.084, Ga −0.001. That splits what two elements cause together equally between them, and would add up to the first part if second order were exact.", "Orbital moments are means over a site's atoms, projected on orthogonalised (Löwdin) atomic orbitals, in second variation, and positive where parallel to the atom's spin.", "As a magnet it has no easy axis, and so no magnetic hardness.", "The dipolar part is summed over the spin density of the run without spin–orbit coupling. It leaves out each atom's field on itself, taking an atom to be all the points that lie nearest to it.", "In its projected form, r²SCAN sees the spin density only along the direction that is being tested, so a tilt of the spins away from that direction has no exchange field. Symmetry lets the spins cant when they lie along some of these directions. The projected form leaves out the energy of that canting, which can exceed the whole anisotropy, and reverse its sign.", "The finest k-mesh has 3,456 points. The directions' energies are summed on it by tetrahedra, which have no smearing but converge more slowly with the k-mesh. The density, the spin and orbital moments and the elements' shares have a Gaussian smearing of 0.1 eV. The PAW data and the cutoff, of 561 eV, are the defaults of the DFT code."]}, "run_times": {"this_property": ["r²SCAN single point (8 atoms, 432 k-points, spin-polarised): 16 s on 4 vCPUs (Intel Xeon).", "NumPy and SciPy, dipolar sum over the spin density: 4 s on 4 vCPUs (Intel Xeon).", "r²SCAN single point with force-theorem magnetic anisotropy, continued from the converged state (8 atoms, 432 k-points, 3,456-point k-mesh for the non-self-consistent bands, spin-polarised): 2.5 min on 4 vCPUs (Intel Xeon).", "Together these used 11 vCPU-minutes."]}}